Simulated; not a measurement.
{"formula": "Pd2AuSn2", "space_group": "P-3m1", "property": "plasma frequency and Fermi velocity", "method": {"name": "r²SCAN", "program": "The DFT code and BoltzTraP2 26.3.1", "known_error": "In our tests on 28 metals, its plasma frequencies missed the measured ones by 13% in the median and were mostly too high, most of all in the magnets Fe and FeSn, at 1.7 and 2.6 times the measured."}, "notes": ["BoltzTraP2 interpolated the bands from 231 irreducible k-points. The sums over the Fermi surface are at 300 K, without spin–orbit coupling. The plasma frequency is Drude's, unscreened. All electrons are taken to have one mean free path λ, which isn't calculated. Correlations that make electrons heavier are left out."], "values": {"plasma_frequency_eV": 5.3, "rms_fermi_velocity_1e5_m_per_s": 9.03, "resistivity_times_mean_free_path_1e-16_ohm_m2": 16.2, "lowest_plasma_frequency_eV": 4.5, "highest_plasma_frequency_eV": 5.65, "resistivity_times_mean_free_path_along_best_axis_1e-16_ohm_m2": 14.5, "resistivity_times_mean_free_path_along_worst_axis_1e-16_ohm_m2": 21.2}, "structure": {"cell": {"a": 4.56, "c": 5.489}, "sites": [["Pd", "2d", "1/3", "2/3", 0.1808], ["Au", "1a", 0, 0, 0], ["Sn", "2d", "1/3", "2/3", 0.6763]], "relaxed_in": "r²SCAN", "starting_structure": "a calculated one from the Alexandria database"}, "ground_state": {"method": "r²SCAN", "program": "dft", "energy_above_hull_meV_per_atom": 35, "magnetic_order": "none"}, "notes_on_the_results": {"notes": ["The plasma frequency is 5.65 eV in the ab plane and 4.50 along c, with a root mean square of 5.30. On their own k-mesh, these sums have 0.26 states per eV and atom at the Fermi level.", "The resistivity times λ is 14.5 × 10⁻¹⁶ Ω m² in the ab plane and 21.2 along c, with a harmonic mean of 16.2.", "The remaining notes are on the crystal's structure and ground state.", "The crystal's relaxation began in space group P-1 with 10 atoms in the primitive cell, and ended within 0.03 Å of the higher symmetry of space group P-3m1."]}, "run_times": {"this_property": ["r²SCAN single point with band energies, 3 runs (5 atoms, 525 k-points): from 10 s (bands at 102 k-points) to 36 s (bands at 320 k-points) on 4 vCPUs (Intel Xeon), summing to 59 s.", "BoltzTraP2, band interpolation and Boltzmann transport, 2 runs (5 atoms, 4 bands): 9 s (231 irreducible k-points) and 12 s (102 irreducible k-points) on 4 vCPUs (Intel Xeon).", "Together these used 5.3 vCPU-minutes."]}}